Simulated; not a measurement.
{"formula": "La2Ru3RhGe4", "space_group": "P-4m2", "property": "relaxed structure and formation energy", "method": {"name": "r²SCAN", "program": "dft", "known_error": "On alloys and other crystals with few anions or none in our tests, it missed measured formation enthalpies by 0.05 eV per atom and volumes by 1.5% on average. Its competing phases and elements may have used any of our builds. Put on one zero, their energies agreed within 0.13 meV per atom in nine of ten, but about one magnetic run in fifty ended in another state."}, "notes": ["A learned potential took the relaxation's first steps, and DFT finished it. No distortion of lower symmetry was looked for, except any that an order of spins or orbitals brings, so the crystal may be unstable against one.", "The hull is built from a list of measured and predicted phases of these elements, in the same method. Most of those were relaxed by a learned potential and then loosely by DFT, which in a few left the potential's cell as it was.", "In our tests the cohesive energies of 22 transition metals missed by 0.4 eV per atom on average, and a compound carries its elements' errors in proportion.", "The states at the Fermi level are averaged over about 0.1 eV.", "A label such as Ru1 counts that element's sites, in the structure's order.", "The formation energy is relative to double hcp La, hcp Ru, fcc Rh and diamond Ge.", "Our list of phases has no other structure of this formula, so none was compared."], "values": {"formation_energy_eV_per_atom": -0.806, "energy_above_hull_meV_per_atom": 0, "cohesive_energy_eV_per_atom": 5.58, "band_gap_eV": 0.0, "states_at_fermi_level_per_eV_per_atom": 0.41, "unenhanced_sommerfeld_coefficient_mJ_per_K2_per_mol_of_atoms": 0.96, "density_g_per_cm3": 8.61, "volume_Å3_per_atom": 18.8, "magnetic_order": "none", "dimensions_of_bonding": 3, "is_polar": false, "nearest_neighbours_Å": {"Ru–Ge": 2.43, "Rh–Ge": 2.45, "La–Ru": 3.31}, "neighbours": {"La": "6 Ru (4 at 3.31 and 2 at 3.38 Å), 8 Ge (4 at 3.32 and 4 at 3.34 Å) and 2 Rh at 3.38 Å [1 more Ge at 3.68 Å]", "Ru1 and Ru2": "4 Ge at 2.43 Å, 4 Ru at 3.03 Å and 4 La at 3.31 Å", "Ru3": "4 Ge at 2.45 Å, 4 Rh at 3.03 Å and 4 La at 3.38 Å", "Rh": "4 Ge at 2.45 Å, 4 Ru at 3.03 Å and 4 La at 3.38 Å", "Ge1": "2 Ru at 2.45 Å, 2 Rh at 2.45 Å, 1 Ge at 2.78 Å and 4 La at 3.34 Å [1 more La at 3.82 Å]", "Ge2": "4 Ru at 2.43 Å, 1 Ge at 2.78 Å and 4 La at 3.32 Å [1 more La at 3.68 Å]"}, "lowest_mixture_of_other_formulas": [{"formula": "LaRu2Ge2", "space_group": "I4/mmm", "share_of_atoms": 0.5, "formation_energy_eV_per_atom": -0.738, "structure_is_from": "the Materials Project"}, {"formula": "LaRuRhGe2", "space_group": "I-4m2", "share_of_atoms": 0.5, "formation_energy_eV_per_atom": -0.873, "structure_is_from": "the Materials Project"}], "energy_above_that_mixture_meV_per_atom": -1}, "structure": {"cell": {"a": 4.278, "c": 10.272}, "sites": [["La", "2g", 0, 0.5, 0.2453], ["Ru", "1a", 0, 0, 0], ["Ru", "1b", 0.5, 0.5, 0], ["Ru", "1c", 0.5, 0.5, 0.5], ["Rh", "1d", 0, 0, 0.5], ["Ge", "2g", 0, 0.5, 0.6167], ["Ge", "2g", 0, 0.5, 0.887]], "relaxed_in": "r²SCAN", "before_relaxation": {"source": "a guess, made by putting other elements into another crystal's structure, and relaxing or resizing it with learned potentials", "space_group": "P-4m2", "cell": {"a": 4.295, "c": 10.233}, "sites": [["La", "2g", 0, 0.5, 0.2456], ["Ru", "1a", 0, 0, 0], ["Ru", "1b", 0.5, 0.5, 0], ["Ru", "1c", 0.5, 0.5, 0.5], ["Rh", "1d", 0, 0, 0.5], ["Ge", "2g", 0, 0.5, 0.615], ["Ge", "2g", 0, 0.5, 0.8886]]}}, "notes_on_the_results": {"notes": ["The relaxed crystal is itself among the listed phases, one built by analogy with a form of Nd₂Ru₃RhSi₄.", "No lower state came from starting with parallel or opposed spins."]}, "run_times": {"relaxation_and_ground_state": ["The learned potential PET-MAD, first guess at the structure, which DFT may not use (10 atoms): 8 s on 4 vCPUs (AMD EPYC).", "r²SCAN single point, 9 runs (10 atoms): from 12 s (192 k-points, light settings) to 25 s (192 k-points, spin-polarised, light settings) on 4 vCPUs (AMD EPYC), summing to 3.2 min.", "r²SCAN single point, 2 runs (20 atoms, 96 k-points, spin-polarised, light settings): 21 to 22 s each on 16 vCPUs (AMD EPYC).", "r²SCAN relaxation (10 atoms, 196 k-points, 5 steps): 32 s on 4 vCPUs (AMD EPYC).", "r²SCAN single point with band energies (10 atoms, 256 k-points, bands at 126 k-points): 14 s on 16 vCPUs (AMD EPYC).", "Together these used 31 vCPU-minutes."]}}